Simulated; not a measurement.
{"formula": "In2GaAlTe4", "space_group": "C2", "property": "band gap", "method": {"name": "HSE06, without phonons or spin–orbit coupling, but for the values that name the coupling", "program": "dft", "known_error": "In our tests on 27 semiconductors to which it gave under 1 eV, HSE06 missed the measured gap by 0.2 eV on average."}, "notes": ["HSE06's band edges were sought on its k-mesh, at points where the ground state's bands lie at or near their edges, and where its own levels pointed to a narrower gap. So a place that symmetry doesn't fix is usually taken from those bands, and is only rough.", "The change that spin–orbit coupling makes to the gap is from HSE06 made self-consistent with it.", "In our tests on 16 gaps under 4 eV, HSE06 with the coupling was 0.2 eV narrower than measured on average, and it can be 1 eV narrower in an ionic crystal.", "Coordinates of k are in the reciprocal axes of the conventional cell."], "values": {"band_gap_eV": 0.79, "gap_type": "indirect", "valence_top_at": "near k = (0, 0.67, 0)", "conduction_bottom_at": "near k = (0.04, 0.59, −0.29)", "least_direct_gap_eV": 0.91, "least_direct_gap_at": "near k = (0.82, 0, −0.65)", "band_gap_with_spin_orbit_eV": 0.71, "least_direct_gap_with_spin_orbit_eV": 0.8}, "structure": {"cell": {"a": 8.89, "b": 10.439, "c": 7.126, "beta": 128.2}, "sites": [["In", "2a", 0, 0, 0], ["In", "2b", 0, 0.2508, 0.5], ["Ga", "2a", 0, 0.4194, 0], ["Al", "2b", 0, 0.6703, 0.5], ["Te", "4c", 0.2071, 0.5295, 0.429], ["Te", "4c", 0.2175, 0.7795, 0.9253]], "relaxed_in": "r²SCAN+rVV10", "starting_structure": "a calculated one from the Alexandria database"}, "ground_state": {"method": "r²SCAN+rVV10", "program": "dft", "energy_above_hull_meV_per_atom": 118, "band_gap_eV": 0.53, "band_gap_with_spin_orbit_eV": 0.46, "magnetic_order": "none"}, "run_times": {"this_property": ["HSE06 single point with band energies, 3 runs (8 atoms): from 13 s (16 k-points, bands at 4 k-points) to 31 s (60 k-points, bands at 9 k-points) on 16 vCPUs (AMD EPYC), summing to 63 s.", "HSE06+SOC single point with band energies (8 atoms, 16 k-points, bands at 4 k-points): 2.1 min on 16 vCPUs (AMD EPYC).", "Together these used 50 vCPU-minutes."]}}